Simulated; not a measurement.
{"formula": "CuIn5Se8", "space_group": "P-42m", "property": "dielectric response", "method": {"name": "r²SCAN perturbation theory for the field, and r²SCAN+rVV10 finite displacements for the vibrations, at 0 K", "program": "dft", "known_error": "In our tests against measurements, in r²SCAN, electronic permittivities over 5, in transition metals' compounds, were typically 16% too high (12 crystals), and static ones under 20 in those compounds were 13% off (10, mostly measured at room temperature)."}, "notes": ["In our tests on crystals that have gaps under 1.5 eV and no Pb or Bi, the electronic permittivity was up to 40% off.", "Our six compounds of Cu had electronic permittivities 15 to 38% too high.", "The indices and the reflectance, at normal incidence, hold well below the gap and above the vibrations, and the polarisability is by Clausius and Mossotti's relation. A single permittivity is a mean over directions, and the single index and the reflectance follow from the mean electronic permittivity. The principal indices are listed lowest first, and the birefringence is their spread.", "Tensors have x along a and y in the plane of a and b, and a Born tensor is that of the atom at its site's listed position, with a row for each direction of the field. An element's sites are numbered in the structure's order.", "The listed frequencies are harmonic, at Γ and transverse, with each degenerate set given once. Stability away from Γ wasn't calculated.", "The static permittivity is for a cell that keeps its shape, so it leaves out any part from a piezoelectric strain.", "The remaining notes are on the crystal's structure and ground state.", "r²SCAN+rVV10 puts Cu's and Ag's filled d levels too high, so such a compound's gap is typically 0.6 to 1.1 eV too narrow, and can close."], "caution": "Some of these results are doubtful; see the notes after them.", "structure": {"cell": {"a": 5.78, "c": 11.51}, "sites": [["Cu", "1a", 0, 0, 0], ["In", "1b", 0.5, 0.5, 0.5], ["In", "4m", 0, 0.5, 0.2378], ["Se", "4n", 0.2263, 0.2263, 0.3842], ["Se", "4n", 0.2583, 0.2583, 0.8963]], "relaxed_in": "r²SCAN+rVV10", "starting_structure": "a calculated one from the Materials Project"}, "values": {"static_permittivity": 11.9, "electronic_permittivity": 8.17, "ionic_permittivity": 3.71, "refractive_index": 2.86, "principal_refractive_indices": [2.845, 2.845, 2.886], "birefringence": 0.042, "reflectance_below_the_gap": 0.232, "electronic_polarisability_Å3_per_formula_unit": 64.7, "static_permittivity_tensor": [[12.2, 0, 0], [0, 12.2, 0], [0, 0, 11.3]], "electronic_permittivity_tensor": [[8.09, 0, 0], [0, 8.09, 0], [0, 0, 8.33]], "born_charges_e": [{"site": "Cu", "mean": 0.93, "tensor": [[0.99, 0, 0], [0, 0.99, 0], [0, 0, 0.81]]}, {"site": "In1", "mean": 2.9, "tensor": [[2.6, 0, 0], [0, 2.6, 0], [0, 0, 3.49]]}, {"site": "In2", "mean": 2.85, "tensor": [[2.97, -0.44, 0], [0.57, 2.97, 0], [0, 0, 2.61]]}, {"site": "Se1", "mean": -2.19, "tensor": [[-2.12, 0.53, -0.39], [0.53, -2.12, -0.39], [-0.46, -0.46, -2.32]]}, {"site": "Se2", "mean": -1.62, "tensor": [[-1.75, 0.9, 0.13], [0.9, -1.75, 0.13], [-0.07, -0.07, -1.36]]}], "infrared_active_frequencies_cm-1": [40, 49, 58, 66, 76, 85, 91, 136, 160, 161, 172, 180, 200, 207, 212, 214, 223], "permittivity_that_each_adds": [0.37, 0.01, 0.24, 0.04, 0.15, 0.0, 0.25, 0.02, 0.0, 0.7, 0.27, 0.07, 0.34, 0.36, 0.3, 0.33, 0.24], "other_optical_frequencies_cm-1": [52, 65, 69, 130, 157, 172, 183, 187, 221, 231, 235], "highest_polar_longitudinal_frequency_cm-1": 236}, "ground_state": {"method": "r²SCAN+rVV10", "program": "dft", "energy_above_hull_meV_per_atom": 1, "magnetic_order": "none"}, "notes_on_the_results": {"notes": ["The least direct gap is only 0.48 eV in r²SCAN+rVV10, whose gaps are usually too narrow, so the electronic permittivity and the figures that grow with it may be too large. In our tests r²SCAN's ε∞ was 7% above measurement in GaAs, but 29% in Cu₂O, whose band edge has d states.", "Of the 3.71 that the ions add to the mean permittivity, 0.70 comes from the vibration at 161 cm⁻¹ (kinetic energy 45% Cu, 41% Se and 15% In), 0.37 from that at 40 cm⁻¹ (47% In, 40% Se and 13% Cu) and 0.36 from that at 207 cm⁻¹ (55% Se and 45% In). The polar vibrations' mean frequency, weighted by what each adds and taken over inverse squares, is 91 cm⁻¹.", "The lowest optical vibration's kinetic energy is 47% In, 40% Se and 13% Cu, and the highest one's 51% Se and 49% In."]}, "run_times": {"this_property": ["r²SCAN+rVV10 finite-difference Γ-point phonons with their ground state (14 atoms, 100 k-points): 2.4 min on 16 vCPUs (AMD EPYC).", "r²SCAN DFPT permittivity and Born charges with their ground state (14 atoms, 100 k-points, further k-points of its own for the field's response): 69 s on 16 vCPUs (AMD EPYC).", "Together these used 56 vCPU-minutes."]}}